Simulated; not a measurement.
{"formula": "K2TeCl6", "space_group": "P2_1/c", "property": "Seebeck coefficient against doping and temperature", "of": {"carriers": "holes"}, "method": {"name": "Boltzmann equation at a constant relaxation time, on r²SCAN's bands with spin–orbit coupling and without rVV10", "program": "The DFT code and BoltzTraP2 26.3.1", "known_error": "In our only tests with gaps over 1 eV in r²SCAN, on three oxides and TiCoSb, whose gaps reach 2.2 eV, it fell short of all 14 measured coefficients, typically by a third. Our checks add no k-points between the lines that a note describes, so a value can occasionally be off by several times what they show, above all where many bands cross near an edge, as in a supercell."}, "notes": ["Each mass is that of one parabolic band with as many holes and the same conductivity or Seebeck coefficient.", "The values without an axis are for grains of all orientations side by side. In so low a symmetry the axes are the conductivity's principal ones, which are found anew at each doping and temperature.", "While one sign of carrier conducts, the coefficient depends on how the relaxation time changes with energy, and not on its length. The second set of values has scattering in proportion to the density of states, which in doped crystals missed measurements by more, nearly always falling short, and sometimes had the wrong sign.", "The highest power factor is sought among the dopings of 10¹⁷ to 10²¹ per cm³ that give the coefficient the carriers' own sign, and leave the Fermi level within 0.5 eV of the gap.", "Doping only moves the Fermi level in the static crystal's bands, which is crude at 10²¹ per cm³. Phonon drag and polarons are left out, and whether the crystal can be so doped or so heated isn't calculated.", "The remaining notes are on the crystal's structure and ground state.", "The gap of a halide in r²SCAN+rVV10 is typically 25 to 35% too narrow, by our tests.", "With spin–orbit coupling a gap in r²SCAN+rVV10 is usually too narrow, so it needn't be nearer the real one than the gap without."], "values": {"net_doping_per_cm3": [1e+18, 1e+19, 1e+20, 1e+21], "seebeck_coefficient_microvolt_per_K": {"300 K": [670, 472, 280, 116], "600 K": [747, 549, 351, 156], "900 K": [769, 571, 372, 170]}, "seebeck_coefficient_with_scattering_by_density_of_states_microvolt_per_K": {"300 K": [599, 401, 208, 67], "600 K": [710, 512, 317, 146], "900 K": [768, 569, 372, 186]}, "seebeck_coefficient_by_axis_microvolt_per_K": {"best conducting": {"300 K": [649, 451, 258, 92], "600 K": [725, 527, 329, 136], "900 K": [753, 554, 356, 155]}, "second": {"300 K": [708, 511, 317, 145], "600 K": [775, 576, 378, 177], "900 K": [788, 589, 390, 186]}, "third": {"300 K": [701, 503, 310, 137], "600 K": [765, 567, 368, 167], "900 K": [780, 582, 383, 178]}}, "conductivity_over_relaxation_time_1e18_per_ohm_m_s": {"300 K": [0.0094, 0.094, 0.92, 7.6], "600 K": [0.0069, 0.069, 0.68, 6.0], "900 K": [0.0055, 0.055, 0.55, 4.9]}, "conductivity_over_relaxation_time_by_axis_1e18_per_ohm_m_s": {"best conducting": {"300 K": [0.018, 0.18, 1.7, 12], "600 K": [0.011, 0.11, 1.1, 8.5], "900 K": [0.0079, 0.079, 0.78, 6.7]}, "second": {"300 K": [0.0055, 0.055, 0.56, 5.9], "600 K": [0.0054, 0.054, 0.54, 5.2], "900 K": [0.0048, 0.048, 0.48, 4.6]}, "third": {"300 K": [0.005, 0.05, 0.51, 5.1], "600 K": [0.0046, 0.046, 0.45, 4.3], "900 K": [0.0039, 0.039, 0.39, 3.6]}}, "fermi_level_below_the_valence_band_top_eV": {"300 K": [-0.14, -0.08, -0.01, 0.07], "600 K": [-0.34, -0.22, -0.1, 0.04], "900 K": [-0.55, -0.38, -0.19, 0.0]}, "conductivity_mass_in_electron_masses": {"300 K": [3.0, 3.0, 3.1, 3.7], "600 K": [4.1, 4.1, 4.1, 4.7], "900 K": [5.1, 5.1, 5.1, 5.7]}, "seebeck_mass_in_electron_masses": {"300 K": [3.9, 3.9, 4.0, 4.3], "600 K": [3.6, 3.6, 3.5, 3.2], "900 K": [2.8, 2.8, 2.8, 2.5]}, "highest_power_factor_over_relaxation_time_1e10_W_per_m_K2_s": {"300 K": 11, "600 K": 15, "900 K": 15}, "doping_at_that_power_factor_per_cm3": {"300 K": 6e+20, "600 K": 7e+20, "900 K": 8e+20}, "seebeck_coefficient_at_that_power_factor_microvolt_per_K": {"300 K": 148, "600 K": 185, "900 K": 194}, "gap_of_these_bands_eV": 2.72}, "structure": {"cell": {"a": 6.997, "b": 7.328, "c": 12.099, "beta": 124.46}, "sites": [["K", "4e", 0.2713, 0.0683, 0.7505], ["Te", "2a", 0, 0, 0], ["Cl", "4e", 0.1769, 0.0079, 0.2507], ["Cl", "4e", 0.229, 0.7095, 0.0335], ["Cl", "4e", 0.3353, 0.1957, 0.0387]], "relaxed_in": "r²SCAN+rVV10", "starting_structure": "a calculated one from the Materials Cloud three-dimensional crystals database, as copied in the data set Massive Atomic Diversity"}, "ground_state": {"method": "r²SCAN+rVV10", "program": "dft", "energy_above_hull_meV_per_atom": 0, "magnetic_order": "none"}, "notes_on_the_results": {"notes": ["The bands have a gap of 2.72 eV, against a gap of 2.91 eV without spin–orbit coupling.", "Within 0.3 eV of their top, the valence bands have maxima at Γ (one valley) and at the zone-boundary point k = (0.5, 0.5, 0) (one valley, 0.09 eV lower). Here k is in the reciprocal axes of the conventional cell. Valleys with a barrier of under 15 meV between them count as one. Where two bands cross, the interpolation can make the crossing look like a valley.", "The sums count the calculated bands' states within 1.2 eV of the band edges, with BoltzTraP2's limit on the Fermi function's argument (fd._FD_XMAX) set to 60. For the second set, our script finds the mean squared velocity at each energy in bins of 0.005 meV, on up to eight randomly shifted k-meshes.", "BoltzTraP2 interpolated the bands from 365 k-points that symmetry leaves distinct, and misses further points near the edges by about 1 meV. The crystal's lattice planes lie up to 10.0 Å apart, so each k-point near a band edge was put on a line of 12 across the zone, at right angles to those planes. As a check, the sums were repeated with lines of half as many, and with a Fourier series that is smoother from one line to the next, each time with other random shifts. That changes the given tables of Seebeck coefficients and conductivities by 3% or less, with a coefficient's size taken as at least 86 μV/K and at most 500."]}, "run_times": {"this_property": ["r²SCAN single point (18 atoms, 24 k-points): 9 s on 4 vCPUs (AMD EPYC).", "r²SCAN single point (18 atoms, 72 k-points): 10 s on 16 vCPUs (AMD EPYC).", "r²SCAN single point with band energies, 2 runs (18 atoms, 24 k-points): 9 s (bands at 21 k-points) and 15 s (bands at 54 k-points) on 16 vCPUs (AMD EPYC).", "r²SCAN single point with band energies (18 atoms, 24 k-points, bands at 10 k-points): 18 s on 4 vCPUs (AMD EPYC).", "r²SCAN+SOC single point with band energies, 3 runs (18 atoms, 24 k-points): from 32 s (bands at 5 k-points) to 2.6 min (bands at 156 k-points) on 16 vCPUs (Intel Xeon), summing to 3.8 min.", "r²SCAN+SOC single point with band energies (18 atoms, 24 k-points, bands at 221 k-points): 4.8 min on 16 vCPUs (Intel Xeon).", "BoltzTraP2, band interpolation and Boltzmann transport, 3 runs (18 atoms, 10 bands): from 11 s to 14 s (both of those: 365 irreducible k-points) on 4 vCPUs (AMD EPYC), summing to 36 s.", "BoltzTraP2, band interpolation and search for valleys (18 atoms, 10 bands, 150 irreducible k-points): 2 s on 4 vCPUs (AMD EPYC).", "Together these used 2.5 vCPU-hours."]}}